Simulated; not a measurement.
{"formula": "C17H8Fe2O5", "space_group": "P-1", "property": "relaxed structure and formation energy", "method": {"name": "r²SCAN+rVV10", "program": "dft", "known_error": "On molecular and organic crystals with hydrogen in our tests, none with a Hubbard U, it put 14 formation energies 0.1 eV per atom below their measured enthalpies, and made volumes 5% too small, on average. Its competing phases and elements may have used any of our builds. Put on one zero, their energies agreed within 0.13 meV per atom in nine of ten, but about one magnetic run in fifty ended in another state."}, "notes": ["DFT took every step of the relaxation. No distortion of lower symmetry was looked for, except any that an order of spins or orbitals brings, so the crystal may be unstable against one.", "The hull is built from a list of measured and predicted phases of these elements, in the same method. Most of those were relaxed by a learned potential and then loosely by DFT, which in a few left the potential's cell as it was.", "In our tests the cohesive energies of 22 transition metals missed by 0.4 eV per atom on average, and a compound carries its elements' errors in proportion.", "The formation energy leaves out zero-point energy, which matters with so much hydrogen.", "The cohesive energy is relative to free atoms, and not to free molecules.", "An organic compound can lie far above the hull and still keep, since its bonds change only over high barriers.", "The groups are judged by their atoms' distances, and leave out bonds to metals.", "A label such as Fe1 counts that element's sites, in the structure's order.", "Our list of phases has no other structure of this formula, so none was compared.", "In a crystal of molecules, the gap in r²SCAN+rVV10 was typically 35 to 45% narrower than by G₀W₀ in our tests."], "caution": "Some of these results are doubtful; see the notes after them.", "structure": {"cell": {"a": 7.574, "b": 7.795, "c": 12.818, "alpha": 88.04, "beta": 79.06, "gamma": 69.14}, "sites": [["Fe", "2i", 0.1556, 0.1349, 0.2195], ["Fe", "2i", 0.1916, 0.6281, 0.6683], ["H", "2i", 0.0091, 0.8437, 0.252], ["H", "2i", 0.1533, 0.1724, -0.0047], ["H", "2i", 0.1428, 0.5141, 0.0413], ["H", "2i", 0.2036, 0.8686, 0.074], ["H", "2i", 0.3282, 0.909, 0.5816], ["H", "2i", 0.3696, 0.6907, 0.2158], ["H", "2i", 0.4103, 0.4241, 0.4036], ["H", "2i", 0.4555, 0.2847, 0.9632], ["C", "2i", 0.018, 0.0259, 0.7862], ["C", "2i", 0.0568, 0.1655, 0.0681], ["C", "2i", 0.0892, 0.9887, 0.1135], ["C", "2i", 0.0881, 0.3778, 0.2518], ["C", "2i", 0.1192, 0.6708, 0.5463], ["C", "2i", 0.1337, 0.6917, 0.9092], ["C", "2i", 0.1857, 0.8679, 0.7454], ["C", "2i", 0.2159, 0.5376, 0.964], ["C", "2i", 0.2463, 0.3924, 0.6524], ["C", "2i", 0.2452, 0.7125, 0.8117], ["C", "2i", 0.2381, 0.037, 0.3349], ["C", "2i", 0.327, 0.8232, 0.6492], ["C", "2i", 0.3879, 0.0942, 0.1542], ["C", "2i", 0.3968, 0.4044, 0.9177], ["C", "2i", 0.4194, 0.5781, 0.7614], ["C", "2i", 0.4648, 0.6443, 0.6564], ["C", "2i", 0.4969, 0.4169, 0.8181], ["O", "2i", 0.074, 0.6982, 0.4646], ["O", "2i", 0.133, 0.508, 0.245], ["O", "2i", 0.2854, 0.2368, 0.6413], ["O", "2i", 0.2965, 0.9746, 0.4096], ["O", "2i", 0.4562, 0.9339, 0.8905]], "relaxed_in": "r²SCAN+rVV10", "before_relaxation": {"source": "a measured one from the Crystallography Open Database", "space_group": "P-1", "cell": {"a": 7.814, "b": 7.982, "c": 12.874, "alpha": 88.59, "beta": 79.58, "gamma": 68.35}, "sites": [["Fe", "2i", 0.158, 0.1433, 0.2188], ["Fe", "2i", 0.1925, 0.6376, 0.6667], ["H", "2i", 0.0268, 0.8652, 0.2457], ["H", "2i", 0.1325, 0.1804, 0.0069], ["H", "2i", 0.1504, 0.5272, 0.0298], ["H", "2i", 0.1934, 0.8886, 0.0745], ["H", "2i", 0.3187, 0.9098, 0.5938], ["H", "2i", 0.3932, 0.6655, 0.2159], ["H", "2i", 0.438, 0.3997, 0.3951], ["H", "2i", 0.4525, 0.3156, 0.9549], ["C", "2i", 0.0062, 0.0209, 0.7865], ["C", "2i", 0.056, 0.1671, 0.0703], ["C", "2i", 0.0947, 0.9938, 0.1144], ["C", "2i", 0.1037, 0.3817, 0.2436], ["C", "2i", 0.1241, 0.6767, 0.5421], ["C", "2i", 0.1326, 0.6952, 0.9062], ["C", "2i", 0.1786, 0.873, 0.7469], ["C", "2i", 0.2163, 0.5418, 0.9593], ["C", "2i", 0.2404, 0.4018, 0.6541], ["C", "2i", 0.2401, 0.7192, 0.8108], ["C", "2i", 0.2411, 0.0516, 0.3363], ["C", "2i", 0.3173, 0.8327, 0.6521], ["C", "2i", 0.3898, 0.0905, 0.1528], ["C", "2i", 0.3961, 0.4136, 0.9125], ["C", "2i", 0.4126, 0.59, 0.7601], ["C", "2i", 0.4552, 0.6585, 0.658], ["C", "2i", 0.4916, 0.4296, 0.8148], ["O", "2i", 0.0856, 0.7024, 0.4608], ["O", "2i", 0.127, 0.5161, 0.2403], ["O", "2i", 0.2796, 0.2505, 0.6431], ["O", "2i", 0.2994, 0.9942, 0.41], ["O", "2i", 0.4579, 0.9396, 0.8907]]}}, "values": {"formation_energy_eV_per_atom": -0.197, "energy_above_hull_meV_per_atom": 314, "cohesive_energy_eV_per_atom": 5.63, "band_gap_eV": 2.02, "gap_is_direct": true, "least_direct_gap_eV": 2.02, "density_g_per_cm3": 1.93, "volume_Å3_per_atom": 10.84, "magnetic_order": "none", "covalent_groups_of_non_metals_per_formula_unit": {"C12H8": 1, "CO": 5}, "dimensions_of_bonding": 0, "is_polar": false, "nearest_neighbours_Å": {"H–C": 1.08, "C–O": 1.15, "C–C": 1.37, "Fe–C": 1.72}, "neighbours": {"Fe1": "6 C (3 at 1.72 to 1.82 and 3 at 2.04 to 2.18 Å) and 1 Fe at 2.77 Å [1 more C at 2.55 Å]", "Fe2": "8 C (2 at 1.74 and 6 at 2.09 to 2.20 Å, the nearest two 92° apart) and 1 Fe at 2.77 Å", "H1, H2, H3, H4, H5, H6, H7 and H8": "1 C at 1.08 Å", "C1, C2, C3, C12 and C16": "1 H at 1.08 Å, 2 C at 1.41 to 1.46 Å (C–C–C 109 to 120°) and 1 Fe at 2.04 to 2.18 Å", "C4": "1 O at 1.18 Å and 2 Fe at 1.82 and 2.19 Å", "C5, C9, C11 and C13": "1 O at 1.15 to 1.16 Å and 1 Fe at 1.72 to 1.76 Å (O–C–Fe 178 to 179°)", "C6": "3 C (1 at 1.38, 1 at 1.41 and 1 at 1.46 Å)", "C7, C10 and C15": "3 C at 1.41 to 1.45 Å and 1 Fe at 2.13 to 2.20 Å", "C8, C14 and C17": "1 H at 1.08 Å and 2 C at 1.37 to 1.42 Å (C–C–C 118 to 124°)", "O1, O2, O3, O4 and O5": "1 C at 1.15 to 1.18 Å"}, "lowest_mixture_of_other_formulas": [{"formula": "C", "share_of_atoms": 0.505}, {"formula": "H2O", "space_group": "R-3", "share_of_atoms": 0.219, "formation_energy_eV_per_atom": -1.067, "structure_is_from": "the Materials Project"}, {"formula": "Fe3O4", "space_group": "Fd-3m", "share_of_atoms": 0.146, "formation_energy_eV_per_atom": -1.677, "structure_is_from": "the Materials Project"}, {"formula": "CH4", "space_group": "I-43m", "share_of_atoms": 0.13, "formation_energy_eV_per_atom": -0.258, "structure_is_from": "the Materials Project"}], "energy_above_that_mixture_meV_per_atom": 314}, "measured": ["Measured at 173 K: a = 7.814 Å, b = 7.982 Å, c = 12.874 Å, α = 88.59°, β = 79.58° and γ = 68.35° (Niibayashi et al., Organometallics, 2004; COD 4060233). The relaxed volume is 5.4% smaller. In the measured cell, the relaxed fractional coordinates put every atom but H within 0.17 Å of its measured place, and every H within 0.27 Å. A measured place of H is often rough, above all where it was found with X-rays, which hardly see H and put it too near the atom that it is bonded to. One C atom's nearest O in the measured crystal lies at 1.15 Å, and in the relaxed one those two lie 1.18 Å apart. Either the calculation or the measurement may be at fault, since published coordinates are often much less sure than the cell."], "notes_on_the_results": {"notes": ["Its volume ends 5% smaller than in the measured structure from which it began. The calculation leaves out thermal and zero-point expansion.", "The strongest bonds, judged by their lengths, form separate Fe₂H₈C₁₇O₅ groups, and the shortest contact between those is H–O at 2.28 Å. Between atoms other than H it is O–O at 2.96 Å.", "Started from a learned potential's guess instead, DFT ends with 58 of the 64 atoms over 0.15 Å from the places that are given, by up to 0.68 Å for H, in a cell that is strained by up to 6%. That is 22 meV lower for all 64 atoms together.", "The formation energy is relative to ferromagnetic bcc Fe, H₂ molecules, graphite and O₂ molecules.", "No moments survive from a start with parallel spins.", "The band gap is direct, at a point near k = (0, 0.07, −0.33). The valence bands are as high at Γ, to within 0.01 eV. The conduction bands are as low at the zone-boundary point k = (0, 0, 0.5), to within 0.01 eV. Here k is in the reciprocal axes of the conventional cell."]}, "run_times": {"relaxation_and_ground_state": ["The learned potential PET-OMat, first guess at the structure, which DFT may not use (64 atoms): 39 s on 4 vCPUs (AMD EPYC).", "r²SCAN+rVV10 single point, 2 runs (64 atoms, spin-polarised): 23 s (12 k-points) and 32 s (18 k-points) on 16 vCPUs (Intel Xeon).", "r²SCAN+rVV10 relaxation, 6 runs (64 atoms): from 12 s (18 k-points, 2 steps) to 79 s (12 k-points, 20 steps) on 16 vCPUs, summing to 4.5 min.", "r²SCAN+rVV10 single point with band energies, 2 runs (64 atoms, 18 k-points): 22 s (bands at 32 k-points) and 53 s (bands at 95 k-points) on 16 vCPUs (Intel Xeon).", "Together these used 1.8 vCPU-hours."]}}